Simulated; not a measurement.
{"material": "amorphous Sb₃₁As₁₂Se₅₂Te₅", "nominal_atomic_percent": {"As": 12.0, "Sb": 31.0, "Se": 52.0, "Te": 5.0}, "how_its_cells_were_made": "A learned potential (a NEP) cooled 6 melts of about 100 atoms (starting temperature 1200 K) at 0.7 to 2.1 K/ps, under 0.3 GPa, and another, PET-MAD, annealed them. VASP, in r²SCAN+rVV10 without spin, then relaxed each glass's atoms and volume at 0 K. The melts were cooled under a load, which was chosen to bring six trial glasses near their measured densities. So fast a quench leaves more disorder than a real glass has, and the composition may really crystallise or unmix.", "cell": "Number 3 of 6. One cell's values scatter about the glass's.", "atoms_in_the_cell": {"As": 12, "Sb": 30, "Se": 51, "Te": 5}, "structure": {"method": "A learned potential's quench, last relaxed in r²SCAN+rVV10 by our DFT code.", "cubic_cell_side_angstrom": 14.467, "positions_angstrom": {"As": [[6.83, 13.31, 4.39], [12.92, 1.35, 12.31], [1.18, 1.07, 10.22], [14.33, 0.44, 6.13], [3.63, 4.48, 8.19], [6.89, 3.16, 8.01], [12.49, 11.93, 7.2], [1.75, 1.96, 6.77], [10.62, 11.73, 2.47], [3.64, 3.68, 4.37], [10.04, 13.39, 11.34], [8.83, 13.86, 3.07]], "Sb": [[6.88, 11.62, 10.92], [12.49, 3.77, 6.69], [11.3, 8.77, 13.5], [13.43, 1.61, 1.32], [8.01, 8.57, 0.96], [10.43, 9.46, 9.48], [13.98, 9.3, 1.08], [13.32, 5.46, 3.3], [13.74, 4.74, 10.84], [6.16, 5.06, 0.97], [2.71, 7.07, 5.89], [9.83, 0.9, 8.47], [10.12, 12.62, 14.37], [8.53, 11.71, 5.78], [14.43, 12.43, 1.97], [2.04, 4.14, 14.23], [5.05, 0.53, 11.27], [0.51, 8.69, 11.96], [3.44, 11.35, 11.56], [3.66, 7.61, 13.86], [9.05, 5.97, 9.01], [5.95, 10.88, 3.46], [5.29, 5.49, 10.17], [13.45, 8.43, 5.93], [4.67, 10.14, 7.68], [9.49, 4.93, 3.24], [2.73, 10.73, 4.46], [4.34, 1.24, 1.19], [9.14, 1.64, 4.55], [9.7, 4.97, 13.72]], "Se": [[7.12, 3.62, 10.41], [5.99, 13.2, 12.89], [0.17, 4.24, 5.24], [13.9, 3.78, 14.35], [7.99, 13.96, 0.86], [0.13, 7.73, 3.63], [12.97, 5.59, 8.5], [3.61, 1.47, 5.27], [2.25, 6.54, 11.97], [12.43, 13.82, 11.11], [12.29, 13.46, 2.98], [2.86, 0.74, 8.52], [9.0, 10.5, 13.29], [1.39, 9.45, 6.53], [12.85, 10.14, 8.78], [10.55, 0.04, 5.92], [2.54, 0.08, 11.97], [9.73, 12.82, 8.94], [2.2, 2.53, 1.86], [4.79, 8.56, 5.5], [1.74, 10.23, 10.03], [2.12, 9.74, 13.82], [10.64, 6.23, 1.31], [3.92, 12.18, 6.22], [13.04, 10.74, 13.37], [5.4, 9.52, 11.41], [4.84, 12.61, 9.54], [8.98, 4.09, 7.14], [0.42, 14.18, 0.15], [4.86, 5.04, 6.1], [13.58, 7.19, 14.1], [8.3, 3.47, 0.88], [6.85, 6.78, 2.73], [11.11, 2.81, 3.29], [6.69, 6.99, 8.6], [11.34, 6.31, 4.75], [1.6, 13.08, 3.86], [1.56, 3.45, 10.62], [2.61, 6.18, 1.36], [11.37, 1.4, 14.18], [2.67, 6.72, 8.47], [8.22, 9.75, 3.98], [11.54, 7.73, 11.05], [13.36, 1.66, 8.01], [9.04, 1.01, 11.32], [10.04, 7.84, 7.48], [7.3, 0.84, 7.8], [7.23, 10.52, 7.71], [11.85, 2.98, 10.86], [11.55, 9.46, 2.1], [12.53, 10.67, 5.1]], "Te": [[5.74, 10.24, 0.7], [5.13, 2.62, 13.38], [0.44, 12.86, 7.65], [5.85, 2.93, 3.08], [7.53, 6.8, 13.16]]}}, "density": {"method": "The volume that VASP's r²SCAN+rVV10 gave after the learned potential's quench.", "known_error": "It was about 4% under the measured density in 32 chalcogenide glasses and films.", "g_per_cm3": 5.05}, "thermal_conductivity": {"method": "Calculated by the harmonic theory of Allen and Feldman, in r²SCAN+rVV10 without spin, by our plane-wave PAW DFT code. That relaxed the cell's atoms again at its volume, to 0.003 eV/Å, and found its force constants by perturbation theory, at 300 eV and Γ. They were interpolated to 4×4×4 wavevectors, with the long-ranged forces of the Born charges. A mode's diffusivity sums its couplings to the others by the heat flux, and we gave that sum's delta function a Gaussian's standard deviation of 0.34 meV, which is four spacings of the lower half of the modes. The modes have Bose–Einstein statistics, and the structure is frozen at every temperature. Anharmonicity, the long free paths of sound waves, any electrons' heat and a film's interfaces are left out.", "known_error": "It usually reads low, and it failed its check on changes. For about 35 chalcogenide glasses and films at room temperature, it gave a median of about 0.75 of the measured value, and 0.6 to 1.15 for eight in ten. Most bulk selenides read about 0.7, as did Ge₂Sb₂Te₅, the best-measured film, while one laboratory's films and two Te-rich glasses mostly read high. It followed the changes among bulk Ge–Ga–Se glasses, but among like tellurides it did worse than assuming none. Other temperatures are unchecked, and many such glasses soften or crystallise below 600 K.", "at_300_k_w_per_m_k": 0.159, "along_x_y_and_z_at_300_k_w_per_m_k": [0.156, 0.166, 0.156], "by_temperature_w_per_m_k": {"100 K": 0.144, "150 K": 0.153, "200 K": 0.157, "250 K": 0.158, "300 K": 0.159, "400 K": 0.16, "500 K": 0.161, "600 K": 0.161}}, "dielectric_response": {"method": "Perturbation theory in r²SCAN+rVV10 by our DFT code, on one shifted k-point, with the ions' part from the harmonic modes at Γ. One soft mode can dominate that part in a cell.", "known_error": "These weren't checked against measurements, and defect levels in a quenched cell's gap can inflate them. In 99 chalcogenide cells the electronic constant was a median 6% above that of a method in VASP, and the static one 9%.", "electronic_dielectric_constant": 10.6, "static_dielectric_constant": 27.3, "mean_born_charges_e": {"As": 1.43, "Sb": 2.99, "Se": -1.97, "Te": -1.28}}, "notes_on_the_results": {"remarks": ["1 of the 6 melts showed Bragg peaks at first, and ended amorphous only when cooled again, faster."]}, "run_times": ["r²SCAN+rVV10 relaxation, perturbation theory with a field and Allen–Feldman sums in our DFT code (98 atoms): 1,064 s on 16 vCPUs (AMD EPYC)."]}